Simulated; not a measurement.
{"formula": "Bi4ZnO9", "space_group": "P2/c", "property": "refractive index and optical absorption", "method": {"name": "r²SCAN by independent particles, moved to HSE06's gap, without excitons, local fields, phonons or spin–orbit coupling", "program": "dft", "known_error": "In our tests on 54 crystals with direct gaps over 1.2 eV, it missed the refractive index measured below the gap by 3% on average, while Abbe numbers were about a quarter too high, and absorption near the edge was often only half the measured."}, "notes": ["If p, d or f levels of Bi form a band edge, spin–orbit coupling mixes them, which can brighten a weak or forbidden transition, though not one that parity forbids, and can shrink the spread between polarisations.", "The onsets share the error of HSE06's gap. In our tests on 150 semiconductors to which it gave 1 to 4 eV, HSE06 missed the measured gap by 0.3 eV on average, and was up to about 1 eV too narrow in ionic ones.", "Coordinates of k are in the reciprocal axes of the conventional cell.", "The remaining notes are on the crystal's structure and ground state.", "The gap of an oxide of Zn, Cd, In or tetravalent Sn in r²SCAN is often half the real one."], "caution": "The crystal's structure or ground state is in some doubt; see the notes after the results.", "values": {"refractive_index_at_long_wavelengths": 2.38, "electronic_permittivity": 5.68, "refractive_index_at_589_nm": 2.63, "refractive_index_at_589_nm_by_polarisation": {"at 8° from a": 2.54, "along b": 2.65, "nearly perpendicular to the ab plane": 2.71}, "birefringence_at_long_wavelengths": 0.095, "birefringence_at_589_nm": 0.17, "abbe_number": null, "onset_of_direct_absorption_at_1_per_μm_eV": 2.39, "onset_above_band_gap_eV": 0.01, "onset_of_direct_absorption_at_10_per_μm_eV": 2.64, "direct_absorption_at_589_nm_per_μm": 0, "efficiency_of_an_ideal_solar_cell_0.5_μm_thick_by_direct_absorption_percent": 14.2}, "structure": {"cell": {"a": 8.088, "b": 5.689, "c": 11.117, "beta": 127.99}, "sites": [["Bi", "4g", 0.205, 0.1853, 0.0628], ["Bi", "4g", 0.3697, 0.2836, 0.8487], ["Zn", "2e", 0, 0.21, 0.25], ["O", "2f", 0.5, 0.0514, 0.25], ["O", "4g", 0.1211, 0.1455, 0.6118], ["O", "4g", 0.1686, 0.3783, 0.2039], ["O", "4g", 0.2404, 0.0011, 0.4133], ["O", "4g", 0.3099, 0.4538, 0.9993]], "relaxed_in": "r²SCAN", "starting_structure": "a calculated one from the Materials Project"}, "ground_state": {"method": "r²SCAN", "program": "dft", "energy_above_hull_meV_per_atom": 64, "magnetic_order": "none"}, "notes_on_the_results": {"notes": ["Every transition is moved up by 0.73 eV, which makes the least direct gap 2.38 eV, as in HSE06. That is also its band gap, to within 0.02 eV.", "The transition across r²SCAN's least direct gap, at a point near k = (0.37, 0.5, −0.78), is weak: its Kane energy 2|p|²/m is 0.22 eV, as a mean over polarisations. No transition at that point up to 3.0 eV higher has a mean Kane energy of 1 eV.", "Some polarisation reaches 1 per μm at 2.38 eV, and at 2.55 eV all of them do, a spread of 0.17 eV. The first polarisation lies at 26° from c and the last at 7° from a, 85° apart.", "Up to 9 eV, the mean ε₂, smoothed, has peaks of 3.7 at 3.8 eV and 6.6 at 7.0 eV.", "The mean index rises by 0.4703 from 656 to 486 nm, for an Abbe number of 3.5, which doesn't count, since the crystal absorbs at or near those wavelengths.", "Sunlight (AM1.5G) offers 7.8 mA/cm² above the band gap of 2.38 eV, of which a film 500 nm thick on a mirror, with no reflection at its front, absorbs 7.4. With only the radiative loss of a perfect absorber with that gap, a film's efficiency would be 14.2%.", "The remaining notes are on the crystal's structure and ground state.", "The crystal's relaxation moved far from the starting structure."]}, "run_times": {"this_property": ["HSE06 single point with band energies (28 atoms, 24 k-points, bands at 9 k-points): 65 s on 16 vCPUs (AMD EPYC).", "r²SCAN single point with independent-particle optics, 2 runs (28 atoms, 48 k-points): 21 s (1 k-point for the optics, 41 empty bands) and 4.1 min (86 empty bands) on 16 vCPUs (AMD EPYC).", "Together these used 88 vCPU-minutes."]}}